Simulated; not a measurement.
{"formula": "GdAu", "space_group": "Cmcm", "property": "Mössbauer parameters", "of": {"nucleus": "197Au"}, "method": {"name": "r²SCAN", "program": "dft", "known_error": "Those of linear gold(I) were 11 to 38% too small, and those of square-planar gold(III) up to 1.9 mm/s off, most of all where the measured one is near zero. These runs use the DFT code's usual PAW data, as the ground state did."}, "notes": ["The hyperfine field rests on the calculated magnetic order, leaves out its orbital and dipolar parts, which can be as large, and isn't given as a value. It has hardly been tested at this nucleus, and may be several times off.", "Spin–orbit coupling is left out, which can move the gradients at and beside Gd and Au. In our tests it moved some heavy elements' by next to nothing, and Bi's in Bi₂Se₃ by over half.", "The gradients are those of the magnetic state, whose order, uneven filling of the orbitals or slight distortion can give a site a gradient or an asymmetry that the structure's symmetry forbids.", "The line was fitted to shifts from −1.47 to +2.45 mm/s, so one outside that range may be further off.", "The remaining notes are on the crystal's structure and ground state.", "r²SCAN can choose the wrong magnetic order in a metal."], "structure": {"cell": {"a": 3.795, "b": 11.088, "c": 4.653}, "sites": [["Gd", "4c", 0, 0.1381, 0.25], ["Au", "4c", 0, 0.4113, 0.25]], "relaxed_in": "r²SCAN", "starting_structure": "a calculated one from the Open Quantum Materials Database"}, "values": {"sites": {"Au": {"isomer_shift_mm_per_s": null, "quadrupole_splitting_mm_per_s": 2.02, "Vzz_1e21_V_per_m2": 19.0, "asymmetry": 0.15, "Vzz_axis": "along a", "contact_hyperfine_field_T": null}}}, "ground_state": {"method": "r²SCAN", "program": "dft", "energy_above_hull_meV_per_atom": 0, "magnetic_order": "antiferromagnetic"}, "notes_on_the_results": {"notes": ["The parameters are for atoms at rest. Velocities are for the γ ray of 77.3 keV. The splitting has the sign of eQVzz, for the ground level's tabulated quadrupole moment Q of +547 mb (Stone, IAEA, INDC(NDS)-0833, 2021).", "At Au the isomer shift comes out as +6.82 mm/s.", "At Au the calculation gives a contact hyperfine field of size 19.0 T.", "By Löwdin's projections in the DFT code, Au's d orbitals hold 9.56 electrons, and dxy + dx²−y² − (dxz + dyz)/2 − dz² is −0.02, with z along the axis of Vzz. These counts move charge from anions to cations, so they compare only between sites with like neighbours, and to about 0.03 electron. A positive imbalance makes Vzz more positive, but uneven p orbitals, which aren't counted, often outweigh it.", "The isomer shift is against a source in Pt, from the density at the nucleus by a straight line that is fitted to the measured shifts of 12 sites. It misses those by nearly a fifth of their range, so the shift isn't given as a value."]}, "run_times": {"this_property": ["r²SCAN single point with electric field gradients (4 atoms, 9,996 k-points, spin-polarised): 4.0 min on 16 vCPUs (Intel Xeon).", "r²SCAN single point with electric field gradients on a coarser k-mesh as a check (4 atoms, 4,320 k-points, spin-polarised): 2.7 min on 16 vCPUs (Intel Xeon).", "r²SCAN single point (4 atoms, 2,160 k-points, spin-polarised): 64 s on 16 vCPUs (AMD EPYC).", "Together these used 2.1 vCPU-hours."]}}